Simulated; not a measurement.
{"formula": "Pb4ZrTi3O12", "space_group": "I4mm", "property": "surface energy and band edges", "of": {"face": "(1 0 1)", "terminations": ["3 O (out of 4 O), with 2 Pb at 1.02 Å beneath it as cut", "O (out of 4 O), with 2 O at 1.45 Å and Pb2Ti2 at 1.75 Å beneath it as cut"]}, "method": {"name": "r²SCAN on a slab", "program": "dft"}, "notes": ["The cut shares one plane's atoms unevenly between the two sides, and a face that ends in a whole plane can have very different values.", "The slab's two sides differ, so its energy and stress are their means, and any pair of numbers is in the order of the terminations.", "The slab is bare and stoichiometric. A learned potential (PET-OMat) chose its cut.", "The values leave out spin–orbit coupling.", "The remaining notes are on the crystal's structure and ground state.", "The gap in r²SCAN is typically 20 to 30% too narrow, by our tests."], "caution": "Some of these results are doubtful; see the notes after them.", "values": {"mean_surface_energy_J_per_m2": null, "ionisation_energy_eV": null, "electron_affinity_eV": null}, "structure": {"cell": {"a": 7.869, "c": 8.669}, "sites": [["Pb", "8c", 0.241, 0.241, 0], ["Zr", "2a", 0, 0, 0.2853], ["Ti", "2a", 0, 0, 0.7703], ["Ti", "4b", 0, 0.5, 0.2744], ["O", "2a", 0, 0, 0.0594], ["O", "2a", 0, 0, 0.5675], ["O", "4b", 0, 0.5, 0.0734], ["O", "8d", 0.2482, 0, 0.8185], ["O", "8d", 0.2601, 0, 0.3261]], "relaxed_in": "r²SCAN", "starting_structure": "an ordered model of a disordered alloy, made by putting other elements into a structure from the Materials Project or the Crystallography Open Database and relaxing it with the learned potential PET-OMat", "slab": {"atoms": 60, "thickness_A": 17.5, "surface_cell": {"a": 7.05, "b": 7.05, "gamma": 67.8}}}, "ground_state": {"method": "r²SCAN", "program": "dft", "energy_above_hull_meV_per_atom": 17, "magnetic_order": "none"}, "notes_on_the_results": {"notes": ["As cut, the slab has an electric field inside, from a polar cut or from charge that passes between its sides, and it wasn't relaxed. Another termination of this face needn't have one. Such a field tilts a slab's levels, and makes its energy depend on its thickness. So its figures are unreliable, and none is given as a value.", "The cut breaks 13.0 Pb–O (2.46 to 2.73 Å) and 6.5 Ti–O (1.94 to 2.51 Å) bonds per nm², besides 4.3 Pb–O (2.86 Å) contacts, for the two new faces together."], "on_the_method": {"known_error": "None applies, since it gives no value."}}, "run_times": {"this_property": ["The learned potential PET-OMat, first guess at the structure, which DFT may not use (20 atoms): 8 s on 4 vCPUs (AMD EPYC).", "The learned potential PET-OMat, screening and relaxations of candidate slabs, 5 runs (at most 128 atoms): from 2.2 min (1 face) to 9.2 min (12 faces) on 16 vCPUs (AMD EPYC), summing to 21 min.", "r²SCAN single point, 18 runs (cell with vacuum): from 18 s (60 atoms, 4 k-points) to 3.1 min (160 atoms, 6 k-points) on 16 vCPUs, summing to 21 min.", "r²SCAN single point, 8 runs: from 17 s (20 atoms, 45 k-points) to 58 s (60 atoms, 9 k-points, cell with vacuum) on 4 vCPUs, summing to 4.4 min.", "r²SCAN relaxation in a fixed cell, 10 runs (cell with vacuum): from 47 s (40 atoms, 9 k-points, 10 steps) to 6.0 min (160 atoms, 4 k-points, 17 steps) on 16 vCPUs (AMD EPYC), summing to 22 min.", "r²SCAN single point with band energies, 5 runs (cell with vacuum): from 55 s (60 atoms, 9 k-points, bands at 20 k-points) to 7.4 min (160 atoms, 6 k-points, bands at 17 k-points) on 16 vCPUs (AMD EPYC), summing to 19 min.", "r²SCAN single point with band energies, 2 runs (20 atoms, bands at 1 k-point): 13 s (3×3×3 k-mesh) and 16 s (32 k-points) on 4 vCPUs (AMD EPYC).", "HSE06 single point (20 atoms, 32 k-points): 22 s on 16 vCPUs (AMD EPYC).", "HSE06 single point, 4 runs (cell with vacuum): from 10 min (40 atoms, 4 k-points) to 84 min (100 atoms, 2 k-points) on 16 vCPUs (AMD EPYC), summing to 2.2 h.", "Together these used 58 vCPU-hours.", "These runs were for 8 cuts of its faces together."]}}